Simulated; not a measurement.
{"formula": "Mg2Ni2RhZn5", "space_group": "P4/mbm", "property": "relaxed structure and formation energy", "method": {"name": "r²SCAN", "program": "dft", "known_error": "On alloys and other crystals with few anions or none in our tests, it missed measured formation enthalpies by 0.05 eV per atom and volumes by 1.5% on average. Its competing phases and elements may have used any of our builds. Put on one zero, their energies agreed within 0.13 meV per atom in nine of ten, but about one magnetic run in fifty ended in another state."}, "notes": ["A learned potential took the relaxation's first steps, and DFT finished it. No distortion of lower symmetry was looked for, except any that an order of spins or orbitals brings, so the crystal may be unstable against one.", "The hull is built from a list of measured and predicted phases of these elements, in the same method. Most of those were relaxed by a learned potential and then loosely by DFT, which in a few left the potential's cell as it was.", "In our tests the cohesive energies of 22 transition metals missed by 0.4 eV per atom on average, and a compound carries its elements' errors in proportion.", "The states at the Fermi level are averaged over about 0.1 eV.", "A label such as Zn1 counts that element's sites, in the structure's order.", "The formation energy is relative to hcp Mg, ferromagnetic fcc Ni, fcc Rh and hcp Zn.", "Our list of phases has no other structure of this formula, so none was compared."], "structure": {"cell": {"a": 8.613, "c": 3.797}, "sites": [["Mg", "4g", 0.1769, 0.6769, 0], ["Ni", "4g", 0.3826, 0.8826, 0], ["Rh", "2a", 0, 0, 0], ["Zn", "2c", 0, 0.5, 0.5], ["Zn", "8j", 0.0684, 0.2024, 0.5]], "relaxed_in": "r²SCAN", "before_relaxation": {"source": "a calculated one from the Alexandria database", "space_group": "P4/mbm", "cell": {"a": 8.691, "c": 3.881}, "sites": [["Mg", "4g", 0.1769, 0.6769, 0], ["Ni", "4g", 0.3826, 0.8826, 0], ["Rh", "2a", 0, 0, 0], ["Zn", "2c", 0, 0.5, 0.5], ["Zn", "8j", 0.069, 0.2024, 0.5]]}}, "values": {"formation_energy_eV_per_atom": -0.275, "energy_above_hull_meV_per_atom": 65, "cohesive_energy_eV_per_atom": 2.83, "band_gap_eV": 0.0, "states_at_fermi_level_per_eV_per_atom": 0.35, "unenhanced_sommerfeld_coefficient_mJ_per_K2_per_mol_of_atoms": 0.83, "density_g_per_cm3": 7.02, "volume_Å3_per_atom": 14.09, "magnetic_order": "none", "dimensions_of_bonding": 3, "is_polar": false, "nearest_neighbours_Å": {"Ni–Zn": 2.38, "Mg–Ni": 2.51, "Rh–Zn": 2.64}, "neighbours": {"Mg": "3 Ni (1 at 2.51 and 2 at 2.59 Å), 10 Zn (2 at 2.87, 4 at 2.91 and 4 at 3.03 Å) and 2 Rh at 3.17 Å", "Ni": "6 Zn (2 at 2.38 and 4 at 2.49 Å), 3 Mg (1 at 2.51 and 2 at 2.59 Å) and 1 Ni at 2.86 Å", "Rh": "8 Zn at 2.64 Å and 4 Mg at 3.17 Å", "Zn1": "4 Ni at 2.38 Å, 4 Zn at 2.63 Å and 4 Mg at 2.87 Å", "Zn2": "2 Ni at 2.49 Å, 4 Zn (2 at 2.60, 1 at 2.63 and 1 at 2.79 Å), 2 Rh at 2.64 Å and 4 Mg (2 at 2.91 and 2 at 3.03 Å)"}, "shortest_distances_of_other_pairs_Å": {"Ni–Rh": 3.45, "Mg–Mg": 3.8, "Rh–Rh": 3.8}, "lowest_mixture_of_other_formulas": [{"formula": "Mg2RhZn3", "space_group": "R-3m", "share_of_atoms": 0.6, "formation_energy_eV_per_atom": -0.399, "structure_is_from": "Alexandria"}, {"formula": "NiZn", "space_group": "P4/mmm", "share_of_atoms": 0.4, "formation_energy_eV_per_atom": -0.254, "structure_is_from": "the Materials Project"}], "energy_above_that_mixture_meV_per_atom": 65}, "notes_on_the_results": {"notes": ["No lower state came from starting with parallel or opposed spins."]}, "run_times": {"relaxation_and_ground_state": ["The learned potential PET-OMat, first guess at the structure, which DFT may not use (20 atoms): 13 s on 4 vCPUs (AMD EPYC).", "r²SCAN single point, 7 runs (20 atoms): from 24 s (112 k-points, light settings) to 72 s (288 k-points) on 4 vCPUs (Intel Xeon), summing to 5.4 min.", "r²SCAN single point, 4 runs (spin-polarised, light settings): from 15 s (20 atoms, 108 k-points) to 46 s (40 atoms, 56 k-points) on 16 vCPUs (Intel Xeon), summing to 1.8 min.", "r²SCAN relaxation, 2 runs (20 atoms, 5 steps): 20 s (126 k-points) and 35 s (288 k-points) on 16 vCPUs (Intel Xeon).", "r²SCAN single point with band energies (20 atoms, 192 k-points, bands at 103 k-points): 34 s on 16 vCPUs (Intel Xeon).", "Together these used 75 vCPU-minutes."]}}